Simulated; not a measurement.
{"formula": "Au2GaAl3", "space_group": "P-4m2", "property": "relaxed structure and formation energy", "method": {"name": "r²SCAN", "program": "our DFT code", "known_error": "On alloys and other crystals with few anions or none in our tests, it missed measured formation enthalpies by 0.05 eV per atom and volumes by 1.5% on average. Its competing phases and elements may have used any of our builds. Put on one zero, their energies agreed within 0.13 meV per atom in nine of ten, but about one magnetic run in fifty ended in another state."}, "notes": ["A learned potential took the relaxation's first steps, and DFT finished it. No distortion of lower symmetry was looked for, except any that an order of spins or orbitals brings, so the crystal may be unstable against one.", "The values with spin–orbit coupling rest on a further run, with no atom moved. All the others leave it out. In our tests on six compounds, our DFT code and VASP differed by 0.01 eV per atom on average in the coupling's effect on the formation energy.", "The hull is built from a list of measured and predicted phases of these elements, in the same method. Most of those were relaxed by a learned potential and then loosely by DFT, which in a few left the potential's cell as it was.", "In our tests the cohesive energies of 22 transition metals missed by 0.4 eV per atom on average, and a compound carries its elements' errors in proportion.", "The states at the Fermi level are averaged over about 0.1 eV.", "A label such as Al1 counts that element's sites, in the structure's order.", "The formation energy is relative to fcc Au, α-Ga and fcc Al.", "Our list of phases has no other structure of this formula, so none was compared."], "structure": {"cell": {"a": 4.258, "c": 6.007}, "sites": [["Au", "2g", 0, 0.5, 0.2547], ["Ga", "1a", 0, 0, 0], ["Al", "1b", 0.5, 0.5, 0], ["Al", "1c", 0.5, 0.5, 0.5], ["Al", "1d", 0, 0, 0.5]], "relaxed_in": "r²SCAN", "before_relaxation": {"source": "a calculated one from the Open Quantum Materials Database", "space_group": "P-4m2", "cell": {"a": 4.302, "c": 6.072}, "sites": [["Au", "2g", 0, 0.5, 0.2561], ["Ga", "1a", 0, 0, 0], ["Al", "1b", 0.5, 0.5, 0], ["Al", "1c", 0.5, 0.5, 0.5], ["Al", "1d", 0, 0, 0.5]]}}, "values": {"formation_energy_eV_per_atom": -0.414, "energy_above_hull_meV_per_atom": 5, "cohesive_energy_eV_per_atom": 3.82, "band_gap_eV": 0.0, "states_at_fermi_level_per_eV_per_atom": 0.28, "unenhanced_sommerfeld_coefficient_mJ_per_K2_per_mol_of_atoms": 0.67, "density_g_per_cm3": 8.3, "volume_Å3_per_atom": 18.15, "magnetic_order": "none", "formation_energy_with_spin_orbit_eV_per_atom": -0.457, "band_gap_with_spin_orbit_eV": 0.0, "states_at_fermi_level_with_spin_orbit_per_eV_per_atom": 0.27, "dimensions_of_bonding": 3, "is_polar": false, "nearest_neighbours_Å": {"Au–Al": 2.59, "Au–Ga": 2.62}, "neighbours": {"Au": "6 Al (4 at 2.59 and 2 at 2.62 Å) and 2 Ga at 2.62 Å", "Ga": "4 Au at 2.62 Å and 6 Al (2 at 3.00 and 4 at 3.01 Å)", "Al1": "4 Au at 2.62 Å, 2 Al at 3.00 Å and 4 Ga at 3.01 Å", "Al2": "4 Au at 2.59 Å and 6 Al (2 at 3.00 and 4 at 3.01 Å)", "Al3": "4 Au at 2.59 Å, 2 Ga at 3.00 Å and 4 Al at 3.01 Å"}, "lowest_mixture_of_other_formulas": [{"formula": "AuAl2", "space_group": "Fm-3m", "share_of_atoms": 0.5, "formation_energy_eV_per_atom": -0.483, "structure_is_from": "the Materials Project"}, {"formula": "AuGaAl", "space_group": "P4/nmm", "share_of_atoms": 0.5, "formation_energy_eV_per_atom": -0.355, "structure_is_from": "OQMD"}], "energy_above_that_mixture_meV_per_atom": 5}, "notes_on_the_results": {"notes": ["The relaxed crystal is itself among the listed phases, one from OQMD.", "No lower state came from starting with parallel spins."]}, "run_times": {"relaxation_and_ground_state": ["The learned potential PET-MAD, first guess at the structure, which DFT may not use (6 atoms): 18 s on 4 vCPUs (AMD EPYC).", "Our DFT code, r²SCAN single point, 5 runs (6 atoms): from 7 s (294 k-points, light settings) to 13 s (810 k-points) on 4 vCPUs (AMD EPYC), summing to 49 s.", "Our DFT code, r²SCAN relaxation (6 atoms, 360 k-points, 5 steps): 13 s on 4 vCPUs (AMD EPYC).", "Our DFT code, r²SCAN relaxation (6 atoms, 810 k-points, 5 steps): 10 s on 16 vCPUs (AMD EPYC).", "Our DFT code, r²SCAN single point with band energies (6 atoms, 392 k-points, bands at 207 k-points): 18 s on 4 vCPUs (AMD EPYC).", "Our DFT code, r²SCAN single point with density of states (6 atoms, 245 k-points, 1,960-point k-mesh for the density of states): 14 s on 4 vCPUs (AMD EPYC).", "Our DFT code, r²SCAN+SOC single point with density of states (6 atoms, 245 k-points, 1,960-point k-mesh for the density of states): 14 s on 16 vCPUs (AMD EPYC).", "Together these used 14 vCPU-minutes."]}}